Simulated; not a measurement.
{"material": "amorphous SiO₂/largely crystalline HfO₂ with an oxide layer of 50% Mo and 50% Zr", "family": "dipole layers between amorphous silica and largely crystalline hafnia", "design": {"dopant": "Zr", "codopant": "Mo", "share": 50}, "added_cations_1e14_per_cm2": {"Mo": 3.63, "Zr": 3.63}, "method": "Learned potentials made this structure. NEP89 quenched the two films, and PET-MAD relaxed them, and then, with every mass set to 25 u, melted the middle of the stack at 5000 K, held it at 3200 K for 4.5 ps, cooled it to 1400 K in 9 ps and then to 100 K, and relaxed it. r²SCAN at 500 eV (PAW, Γ point, dipole correction) then relaxed it for up to 12 steps, towards 0.12 eV/Å. Atoms tagged 0 stayed where the potentials put them, and those tagged 2 moved as one body. The undoped stacks' and crystalline oxides' values were calculated beforehand in the DFT code, with the same PAW files. A threshold shift is the vacuum step of a blank, which is the same stack with a layer of HfO₂, less this stack's.", "check_against_measurements": "This method missed its check: for six elements, differences between mean shifts were 0.32 V off, where 0.25 was allowed and predicting no change gives 0.44. That supports a large change's direction, and not its size. The other quantities are unchecked. No measured shift was compared for Mo. No measured shift was compared for Zr.", "limits": "There is no silicon channel, gate metal or fixed charge, and the layer was put at the interface by hand. The potentials have no explicit long-range electrostatics. PET-MAD's energies favour large dipoles more than r²SCAN's do, so it probably exaggerates differences between layers. The slab's free faces can set its gap. The melt's height is fixed by an assumed volume for each oxide, which the added thickness mostly repeats.", "note": "This is one small glass. Its step scatters from glass to glass by 0.6 to 1.2 V, depending on the layer, so only the mean of many is a prediction. A state's shares are as the DFT code divides it among the atoms, and another division would give other shares.", "zero_of_the_shifts": "The blank only adds HfO₂ to HfO₂, which should shift nothing, yet its vacuum step lies 0.26 ± 0.05 V from that of the stack with no layer, for an unknown cause. So the zero of these shifts is unsure by about that much, and those from the blank were mostly more negative than the measured ones. This layer's mean shift is negative from the blank and positive from the stack with no layer, so the calculation doesn't show which way it moves a threshold.", "threshold_shift_of_all_cells_V": {"mean": -0.153, "standard_error": 0.071, "cells": 123, "mean_from_the_stack_with_no_layer": 0.115}, "r2SCAN": {"vacuum_step_hafnia_less_silica_eV": -1.622, "slab_gap_eV": 2.256, "highest_filled_state_shares": {"O": 0.95, "Si": 0.02, "Hf": 0.0, "Zr": 0.02, "Mo": 0.0}, "lowest_empty_state_shares": {"O": 0.38, "Si": 0.0, "Hf": 0.02, "Zr": 0.01, "Mo": 0.59}, "threshold_shift_V": 0.102, "largest_force_left_eV_per_angstrom": 0.072, "dopants": {"Mo": {"effective_coordination_number": 4.23, "oxygen_bond_angstrom": 1.813, "share_of_its_oxygens_on_Si": 0.16, "share_of_its_oxygens_on_Hf": 0.53}, "Zr": {"effective_coordination_number": 4.98, "oxygen_bond_angstrom": 2.064, "share_of_its_oxygens_on_Si": 0.37, "share_of_its_oxygens_on_Hf": 0.42}}, "Si_O_Si_bridges": 40, "oxygens_on_one_Si": 16, "O_O_bonds": 0}, "structure_from_the_learned_potentials": {"cell_angstrom": [10.5, 10.5, 30.0], "elements": "O Si O Si O O O Si O O Si Si O O Si Si O Si O Si O O O O O O Si O O Si Si O Si O O O O O O O O O Si O Si Si Si Si O O O O O O O O Si Si O O O O Si Si O O Si O O O O Si O O Hf O Hf O O O O O O O Hf Hf O Hf O O O O O O O O O O O Hf O Hf O O O Hf Hf O Hf O Hf O O O O Hf O O O O O Hf Hf Hf O Hf O Hf O O O O O Hf Hf O Hf Hf Hf O Hf O Hf O O O O Zr O Mo O O O O O Mo Zr Zr O O O O O O O Zr Mo O O O Mo O", "tags": "1001101011100111000101100011100111001000000110010111100010001011001111101211211111111112221221112222222121112221222121212221111122212112222111221111111111111111111111111111", "positions_angstrom": [[4.087, 7.75, 15.377], [8.084, 5.656, 6.572], [2.458, 1.23, 7.768], [1.59, 2.149, 11.118], [7.962, 3.892, 17.562], [4.621, 7.228, 5.477], [2.32, 2.949, 9.874], [8.967, 0.831, 7.156], [6.094, 4.693, 10.893], [10.407, 9.936, 19.908], [5.182, 8.933, 15.225], [7.81, 8.662, 6.773], [7.625, 8.585, 8.406], [8.532, 7.226, 10.497], [6.985, 5.215, 17.559], [6.422, 8.94, 9.452], [8.011, 5.58, 8.2], [2.859, 3.557, 5.739], [8.404, 7.239, 6.245], [5.324, 6.119, 10.778], [5.014, 1.647, 7.214], [7.172, 9.532, 10.761], [4.609, 6.593, 12.185], [6.356, 9.006, 6.141], [0.539, 3.223, 7.936], [4.599, 8.04, 7.94], [6.388, 3.012, 10.97], [7.987, 2.738, 11.002], [5.82, 2.307, 12.295], [5.016, 5.669, 5.891], [3.93, 6.607, 8.366], [8.491, 8.462, 12.785], [1.215, 7.389, 9.169], [1.239, 10.002, 14.428], [9.648, 1.973, 6.207], [4.716, 5.544, 7.469], [1.252, 0.693, 10.438], [10.43, 6.488, 8.924], [6.643, 5.344, 5.807], [5.637, 10.237, 8.73], [2.336, 6.854, 8.124], [2.965, 3.714, 7.35], [6.07, 1.26, 8.362], [7.617, 0.22, 13.999], [6.382, 0.144, 17.403], [10.417, 3.417, 6.418], [4.815, 8.59, 6.411], [8.505, 8.693, 11.208], [9.85, 0.458, 8.45], [5.94, 7.463, 10.066], [2.019, 7.609, 13.543], [0.128, 2.784, 11.398], [1.662, 7.05, 10.74], [3.967, 4.629, 5.144], [7.546, 1.38, 7.714], [0.984, 8.976, 9.016], [7.904, 9.153, 14.124], [3.644, 0.997, 6.626], [3.87, 9.921, 6.196], [9.304, 4.615, 6.187], [4.818, 10.329, 14.461], [1.226, 3.705, 5.435], [8.981, 6.052, 9.469], [9.265, 3.611, 11.435], [8.76, 9.914, 6.368], [3.258, 1.998, 5.379], [0.2, 10.251, 9.652], [10.369, 3.894, 16.612], [5.874, 2.302, 9.595], [3.988, 5.987, 9.851], [9.754, 9.608, 10.787], [2.073, 2.758, 8.302], [1.256, 2.087, 21.076], [3.104, 9.145, 23.034], [8.432, 3.862, 19.641], [8.378, 7.857, 21.09], [1.352, 8.031, 23.32], [8.344, 2.912, 15.125], [1.649, 9.584, 17.242], [3.444, 2.319, 18.979], [10.12, 0.956, 16.238], [8.382, 2.588, 21.248], [8.815, 5.333, 21.107], [9.721, 8.188, 18.141], [3.113, 1.365, 20.662], [3.16, 6.353, 20.619], [4.739, 2.645, 21.205], [10.102, 0.118, 24.423], [8.351, 4.215, 24.849], [4.85, 4.215, 24.856], [2.681, 10.094, 19.773], [8.354, 1.41, 24.798], [1.354, 9.469, 24.846], [4.805, 7.803, 21.188], [9.376, 2.104, 18.908], [1.267, 7.679, 21.172], [10.101, 9.145, 23.033], [8.351, 9.467, 24.848], [4.852, 6.658, 24.799], [3.103, 5.365, 24.425], [10.099, 1.368, 22.838], [3.104, 0.114, 24.425], [1.349, 6.659, 24.792], [0.797, 6.602, 19.175], [1.348, 1.411, 24.795], [9.941, 1.233, 20.681], [1.282, 8.686, 19.029], [5.545, 9.399, 16.789], [6.602, 0.116, 24.425], [3.104, 3.895, 23.034], [8.35, 2.78, 23.323], [8.058, 0.155, 20.652], [6.598, 3.896, 23.035], [3.104, 1.368, 22.843], [4.852, 9.466, 24.852], [8.584, 1.982, 16.972], [6.597, 6.619, 22.843], [7.955, 10.432, 17.812], [6.6, 9.147, 23.033], [4.982, 5.384, 20.57], [10.102, 6.618, 22.838], [8.351, 8.031, 23.322], [6.6, 5.364, 24.427], [2.638, 6.399, 15.226], [6.542, 2.903, 19.442], [8.448, 9.105, 19.425], [6.507, 8.288, 19.342], [4.603, 9.203, 19.654], [1.355, 4.217, 24.848], [3.103, 6.618, 22.841], [4.855, 1.409, 24.801], [6.595, 1.415, 16.414], [8.353, 6.656, 24.792], [4.668, 3.839, 19.185], [6.626, 6.746, 20.711], [10.103, 3.893, 23.033], [4.852, 8.028, 23.324], [1.354, 2.78, 23.321], [10.103, 5.365, 24.422], [1.41, 5.091, 21.416], [6.403, 1.343, 20.721], [4.836, 0.052, 21.114], [4.851, 2.778, 23.325], [6.6, 1.37, 22.841], [9.806, 5.816, 14.834], [6.53, 8.357, 14.532], [2.827, 5.163, 13.705], [9.433, 7.239, 16.325], [9.004, 8.78, 15.276], [0.046, 5.967, 20.816], [9.066, 4.176, 12.941], [2.629, 4.648, 16.252], [7.328, 5.635, 19.147], [3.366, 8.979, 11.636], [2.508, 2.265, 12.432], [9.738, 4.019, 14.71], [5.965, 1.453, 14.13], [1.272, 4.94, 17.724], [2.867, 4.947, 19.151], [2.35, 1.675, 15.74], [1.043, 6.687, 16.567], [10.364, 4.517, 19.414], [9.307, 4.791, 10.371], [7.656, 6.367, 16.669], [5.444, 4.799, 17.552], [2.87, 3.224, 14.22], [2.911, 7.426, 12.045], [3.216, 7.734, 19.128], [0.672, 3.182, 14.215], [4.688, 2.834, 14.728], [1.266, 0.298, 15.906], [5.643, 0.371, 18.835]]}, "structure_after_r2SCAN": {"cell_angstrom": [10.5, 10.5, 30.0], "elements": "O Si O Si O O O Si O O Si Si O O Si Si O Si O Si O O O O O O Si O O Si Si O Si O O O O O O O O O Si O Si Si Si Si O O O O O O O O Si Si O O O O Si Si O O Si O O O O Si O O Hf O Hf O O O O O O O Hf Hf O Hf O O O O O O O O O O O Hf O Hf O O O Hf Hf O Hf O Hf O O O O Hf O O O O O Hf Hf Hf O Hf O Hf O O O O O Hf Hf O Hf Hf Hf O Hf O Hf O O O O Zr O Mo O O O O O Mo Zr Zr O O O O O O O Zr Mo O O O Mo O", "tags": "1001101011100111000101100011100111001000000110010111100010001011001111101211211111111112221221112222222121112221222121212221111122212112222111221111111111111111111111111111", "positions_angstrom": [[3.881, 7.906, 15.305], [8.084, 5.656, 6.572], [2.458, 1.23, 7.768], [1.52, 2.172, 11.115], [7.561, 4.139, 17.399], [4.621, 7.228, 5.477], [2.276, 2.959, 9.882], [8.967, 0.831, 7.156], [6.133, 4.727, 10.805], [10.021, 10.205, 19.701], [4.962, 9.095, 15.107], [7.81, 8.662, 6.773], [7.625, 8.585, 8.406], [8.539, 7.203, 10.538], [6.585, 5.461, 17.383], [6.416, 8.945, 9.442], [8.011, 5.58, 8.2], [2.859, 3.557, 5.739], [8.404, 7.239, 6.245], [5.334, 6.14, 10.778], [5.014, 1.647, 7.214], [7.172, 9.545, 10.738], [4.637, 6.513, 12.206], [6.356, 9.006, 6.141], [0.539, 3.223, 7.936], [4.599, 8.04, 7.94], [6.337, 3.059, 10.902], [7.917, 2.694, 10.964], [5.673, 2.423, 12.21], [5.016, 5.669, 5.891], [3.93, 6.607, 8.366], [8.396, 8.565, 12.796], [1.215, 7.386, 9.17], [0.808, 10.306, 14.185], [9.648, 1.973, 6.207], [4.716, 5.544, 7.469], [1.228, 0.701, 10.453], [10.43, 6.488, 8.924], [6.643, 5.344, 5.807], [5.637, 10.237, 8.73], [2.336, 6.854, 8.124], [2.965, 3.714, 7.35], [6.07, 1.26, 8.362], [7.378, 0.388, 13.882], [6.097, 0.367, 17.262], [10.417, 3.417, 6.418], [4.815, 8.59, 6.411], [8.49, 8.699, 11.205], [9.85, 0.458, 8.45], [5.945, 7.477, 10.062], [1.924, 7.84, 13.417], [0.038, 2.76, 11.396], [1.625, 6.996, 10.732], [3.967, 4.629, 5.144], [7.546, 1.38, 7.714], [0.984, 8.976, 9.016], [7.69, 9.329, 14.037], [3.644, 0.997, 6.626], [3.87, 9.921, 6.196], [9.304, 4.615, 6.187], [4.561, 10.474, 14.34], [1.226, 3.705, 5.435], [8.978, 6.06, 9.458], [9.187, 3.591, 11.343], [8.76, 9.914, 6.368], [3.258, 1.998, 5.379], [0.194, 10.247, 9.653], [10.003, 4.148, 16.5], [5.826, 2.328, 9.55], [3.983, 6.016, 9.865], [9.75, 9.59, 10.783], [2.073, 2.758, 8.302], [0.844, 2.346, 20.905], [2.671, 9.402, 22.859], [8.029, 4.14, 19.486], [7.976, 8.097, 20.939], [0.918, 8.288, 23.144], [8.067, 3.132, 14.97], [1.263, 9.748, 16.991], [3.059, 2.552, 18.795], [9.85, 1.269, 16.128], [7.967, 2.851, 21.076], [8.393, 5.591, 20.954], [9.355, 8.304, 18.079], [2.699, 1.615, 20.474], [2.699, 6.624, 20.4], [4.326, 2.904, 21.022], [9.669, 0.375, 24.247], [7.918, 4.472, 24.673], [4.417, 4.472, 24.681], [2.286, 10.353, 19.562], [7.92, 1.667, 24.622], [0.921, 9.726, 24.671], [4.373, 8.069, 21.013], [9.027, 2.412, 18.773], [0.812, 7.955, 21.004], [9.668, 9.402, 22.858], [7.917, 9.724, 24.673], [4.418, 6.915, 24.624], [2.67, 5.622, 24.249], [9.666, 1.625, 22.662], [2.671, 0.372, 24.25], [0.916, 6.916, 24.616], [0.642, 6.837, 19.044], [0.915, 1.668, 24.62], [9.535, 1.481, 20.516], [0.914, 8.94, 18.822], [5.315, 9.588, 16.659], [6.169, 0.373, 24.249], [2.671, 4.152, 22.858], [7.917, 3.037, 23.147], [7.669, 0.402, 20.503], [6.165, 4.153, 22.86], [2.67, 1.626, 22.667], [4.419, 9.723, 24.676], [8.275, 2.264, 16.826], [6.163, 6.876, 22.667], [7.663, 10.676, 17.69], [6.166, 9.404, 22.857], [4.551, 5.661, 20.379], [9.668, 6.875, 22.663], [7.917, 8.288, 23.147], [6.167, 5.621, 24.251], [2.366, 6.652, 15.092], [6.156, 3.156, 19.28], [8.085, 9.334, 19.294], [6.126, 8.538, 19.196], [4.229, 9.465, 19.478], [0.921, 4.474, 24.673], [2.67, 6.876, 22.666], [4.422, 1.666, 24.626], [6.3, 1.628, 16.261], [7.92, 6.914, 24.617], [4.284, 4.079, 19.024], [6.191, 6.991, 20.535], [9.67, 4.15, 22.858], [4.419, 8.285, 23.148], [0.92, 3.037, 23.146], [9.67, 5.622, 24.246], [0.94, 5.35, 21.273], [6.011, 1.597, 20.546], [4.422, 0.323, 20.928], [4.418, 3.035, 23.15], [6.167, 1.627, 22.666], [9.443, 6.045, 14.673], [6.309, 8.524, 14.404], [2.64, 5.436, 13.536], [9.101, 7.423, 16.218], [8.733, 9.036, 15.272], [-0.374, 6.265, 20.638], [8.889, 4.296, 12.778], [2.3, 4.847, 16.065], [6.899, 5.885, 18.975], [3.489, 8.795, 11.472], [2.389, 2.377, 12.455], [9.457, 4.253, 14.555], [5.714, 1.604, 14.033], [0.941, 5.168, 17.558], [2.481, 5.139, 19.003], [2.116, 1.82, 15.579], [0.73, 6.898, 16.404], [9.91, 4.925, 19.186], [9.297, 4.732, 10.257], [7.288, 6.605, 16.506], [5.044, 5.044, 17.377], [2.667, 3.462, 14.171], [2.899, 7.327, 12.022], [2.866, 8.007, 18.921], [0.466, 3.497, 14.154], [4.486, 3.065, 14.614], [0.93, 0.525, 15.697], [5.318, 0.62, 18.667]]}, "run_times": ["melt and quench of 2 cells with the learned potential PET-MAD, 64 runs (172 atoms): 2,144 to 6,633 s each on 4 vCPUs (AMD EPYC, Intel Xeon).", "r²SCAN relaxation, 127 runs (172 atoms): 118 to 975 s each on 16 vCPUs (AMD EPYC, Intel Xeon).", "HSE06 single point, 4 runs (172 atoms): 532 to 841 s each on 16 vCPUs (AMD EPYC)."]}